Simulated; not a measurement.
{"property": "core-level binding energies and their shifts (XPS)", "surface": "bare Si₀.₅Ge₀.₅(100), with buckled dimers (p(2×2))", "species": "HfCp(NMe2)3 ((cyclopentadienyl)tris(dimethylamido)hafnium), adsorbed whole. Its Hf is bonded to 1 Ge of the surface; 2 of its N are each bonded to 1 Si of the surface.", "structure_from": "r²SCAN+rVV10 in our DFT code relaxed it, after a search with a learned potential. It's the lowest structure found in which the adsorbate stays whole, and its reactions, which may lead lower, weren't searched for. In that functional it lies at -2.98 eV from the clean slab and the free adsorbate.", "series": ["Core levels after adsorption of compounds of Hf on bare Si₀.₅Ge₀.₅(100), with buckled dimers (p(2×2)), changing the ligands", "Core levels after adsorption of HfCp(NMe2)3 on the bare (100) faces of group IV, changing the crystal", "Core levels after adsorption of HfCp(NMe2)3 on Si₀.₅Ge₀.₅(100), changing how the surface is ended"], "slab": "The slab was cut from the bulk crystal, with 7 atomic layers and an H-capped back. The lowest 2 layers and their H are held. Here its cell has 28 Si, 28 Ge, 39 H, Hf, 11 C and 3 N in all, on 1.22 nm², which makes 0.82 of the added species per nm². The alloy is one random arrangement, with each layer half Ge and every dimer Si–Ge, whereas Ge gathers at a real face.", "definition": "A binding energy is the energy that takes one electron out of that atom's core shell, with the other electrons relaxed and the nuclei held, as in the main line of an X-ray photoelectron spectrum (XPS). It counts from the clean face's vacuum level, with the substrate's own lines held where they are on the clean face, as spectra are aligned in practice. A measured spectrum counts from the sample's Fermi level, and so lies several eV lower, so it's the distances between the lines here, the substrate's included, that compare with one. A shift is this line less the other, so that a positive one is a higher binding energy. Its initial-state part is the change in the depth of the shell's Kohn–Sham level without a hole, and its final-state part is the rest, which is negative where the hole is better screened. Satellites, multiplets and vibrations are left out.", "method": "Plane-wave PAW DFT in VASP 6.6.1, in r²SCAN, HSE06 and PBEsol, all on that one structure, with a cutoff of 450 eV, real-space projectors, Gaussian smearing of 0.05 eV, a shifted 2×2 mesh, and the Coulomb kernel cut off across the vacuum. The PAW files are Si_GW, Ge_d, H, Hf_sv_GW, C and N_GW. Each energy is the difference of two self-consistent total energies, with and without the hole (ΔSCF). The hole is spherical and has no spin, and the rest of the core is frozen. The runs have no spin. The electron leaves the slab. Our own classical correction turns the thin slab, with a hole in every cell, into a thick solid with one hole. It treats the hole as a charge in a layered dielectric (after Komsa and Pasquarello, Phys. Rev. Lett. 110, 095505, 2013), whose permittivity is the slab's own answer to a field in r²SCAN. With a hole the bands' fillings are held, with few or no empty bands, so VASP's warnings of too few bands and of their order are expected. The energy is minimised until a step gains under 3 meV, or for at most 16 steps (twice, if those still gain over 30), in PBEsol from the ground state's orbitals, and then in each other functional from the last one's. That aims at the state which grows out of the ground state, though where the hole pulls an empty level down, electrons can drift into it. Ge's 3d shell is in the valence, so a hole in its 3p shell stands in for one in 3d. HSE06 took one point of that mesh, plus r²SCAN's change from there to the whole mesh. Charges are Bader's, from critic2, and count the hole's own. They're only a rough guide to a shift, since a hole makes its atom's basin swell, and the border between two atoms of one element moves easily. So a species' gain of Bader electrons overstates what the hole draws from the slab, most of all where its atom is bonded to the surface. A bond here is a distance within about 0.4 Å of the sum of two covalent radii.", "scale": "The calculation gives only differences, so each functional is made to match one measured line of each element, which no shift depends on: Hf 4f7/2 at 14.2 eV from the Fermi level in hafnium (as given by the X-Ray Data Booklet), with HSE06 made to match r²SCAN on HfCl4 gas instead; N 1s at 405.52 eV in NH3 gas (as given by Jana and Herbert, 2023); C 1s at 290.84 eV in CH4 gas (as given by Wang and Chong, 2025); Si 2p3/2 at 107.1 eV in SiH4 gas (our estimate from the 107.3 eV that Ozaki et al., 2016 give for Si 2p, which we take for the doublet's centre); Ge 3d5/2 at 36.85 eV in GeH4 gas (our estimate from the unresolved doublet's 36.9 eV in Perry and Jolly, 1973, on a later calibration). ", "known_errors": "Our lab check was on bare and ended faces of Si, Ge, diamond and SiC, small organic molecules on Si and Ge, and bare III–V faces. r²SCAN missed 31 measured shifts between two lines of one element in one sample by 0.12 eV on average, or 25% of their mean size (HSE06 by 0.12 eV and PBEsol by 0.14 eV), and by 0.6 at most, and had the right sign in 24 of the 25 of 0.2 eV or more. It missed 6 distances between lines of unlike elements by 0.17 eV on average, or 0.06% (HSE06 by 0.16 eV and PBEsol by 0.24 eV), and by 0.3 at most. In a change of those from one species or surface to another it missed by 0.23 eV, or 25% of the changes' mean size. That met our own marks. It had no case like this one, with such a species on this sort of substrate, so these values' errors may be larger. A transition metal's own line in a compound is less sure: r²SCAN missed 6 measured shifts of Ti, Cr, Fe and Co between gases by 0.45 eV on average, or 18% (HSE06 by 0.30 eV). The scale of Hf is set in a metallic crystal, and carries over to other materials less well. On such scales r²SCAN's binding energies of gases were off from measurements by -0.1 to +0.1 eV for Sn, -1.2 to -0.3 eV for Ti, -1.1 to -0.3 eV for Cr, +0.3 to +0.4 eV for Fe and +0.2 to +0.9 eV for Co (at most 0.3%), and no other element was tested. A distance between such a line and another element's has that error too, and shifts between like compounds should be surer. On the molecules by which we chose the PAW files, r²SCAN's shifts differed on average from those of all-electron PySCF, whose whole core relaxes, by 0.04 eV for Hf (2%; 3 molecules; 0.25 eV in the final-state part alone), 0.04 eV for N (1%; 8 molecules; 0.02 eV in the final-state part alone), 0.05 eV for C (1%; 10 molecules; 0.03 eV in the final-state part alone), 0.18 eV for Si (7%; 6 molecules; 0.11 eV in the final-state part alone) and 0.04 eV for Ge (1%; 5 molecules; 0.10 eV in the final-state part alone). In tests on a few insulators and semiconductors, a line moved by 0.03 eV on average and 0.16 at most with the holes twice as far apart, at the same coverage (21 holes, in PBEsol); by 0.03 eV on average and 0.10 at most with a thicker slab (9 holes, in PBEsol); by 0.01 eV on average and 0.08 at most with a finer k-mesh (15 holes, in PBEsol); by 0.03 eV on average and 0.13 at most with a cutoff of 600 eV and exact projectors (9 holes, in r²SCAN). Between our thin slabs of one compound, the distance of the substrate's own lines from each other varies by up to about 0.4 eV (0.7 in SrTiO₃). No shift of a surface species from a free molecule was checked against measurements, and such a one also has the error of the face's vacuum level. The lines are for this coverage, and include the field of the species in the other cells. In three PBEsol tests outside metals, a quarter of the coverage moved a line by 0.14 to 0.37 eV, or 14 to 27% of the species' change to the vacuum level. A line also depends on its structure: bonds 0.02 Å shorter moved one molecule's Hf 4f by 0.22 eV.", "doubts_on_the_structure": ["It counts as whole, but has 2 Hf–N bonds stretched by over 18%, and so has gone part of the way to a reaction."], "substrate": {"about": "Its own lines are of a hole on one atom near the clean slab's middle, which is only 4 Å under its outermost atoms, moved by their initial-state shifts to the mean of that element's atoms there.", "binding_energy_eV": {"Si 2p3/2": {"r²SCAN": 104.21, "HSE06": 104.23, "PBEsol": 104.29}, "Ge 3d5/2": {"r²SCAN": 33.92, "HSE06": 33.94, "PBEsol": 33.93}}, "standard_deviation_of_those_atoms'_levels_in_r²SCAN_eV": {"Si": 0.13, "Ge": 0.08}, "electronic_permittivity_in_the_slab's_middle_in_r²SCAN": 14.1, "change_of_the_vacuum_level_from_the_clean_face's_in_r²SCAN_eV": -1.66}, "lines": [{"line": "Hf 4f7/2", "atom": "Hf1", "which_is": "Hf in HfCp(NMe2)3, bonded to 3 N and 5 C, and to Ge of the surface", "atoms_like_it_with_itself": 1, "bond_lengths_ang": {"N": [2.06, 2.43, 2.47], "C": [2.53, 2.54, 2.57, 2.57, 2.57], "surface Ge": [2.97]}, "height_over_the_clean_face's_outermost_heavy_atom_ang": 2.1, "doubt": "Its energy was slow to settle, probably as electrons drifted into a level that the hole pulls down. So every functional's value may include some or all of that transfer, and a measured line may be split, or lie higher. ", "binding_energy_eV": {"r²SCAN": 21.64, "HSE06": 21.58, "PBEsol": 21.24}, "shifts": [{"from": "free HfCp(NMe2)3's Hf bonded to 3 N and 5 C", "eV": {"r²SCAN": 1.2, "HSE06": 1.19, "PBEsol": 1.07}, "initial-state_part_in_r²SCAN_eV": 3.23, "final-state_part_in_r²SCAN_eV": -2.03}], "in_r²SCAN": {"bader_charge_without_and_with_the_hole_e": [2.18, 1.93], "species'_gain_of_bader_electrons_with_the_hole": 0.58, "correction_for_the_hole's_images_already_included_eV": 2.83}}, {"line": "N 1s", "atom": "N2", "which_is": "N in HfCp(NMe2)3, bonded to 2 C and Hf, and to Si of the surface", "atoms_like_it_with_itself": 2, "bond_lengths_ang": {"C": [1.48, 1.49], "Hf": [2.43], "surface Si": [1.88]}, "height_over_the_clean_face's_outermost_heavy_atom_ang": 1.3, "binding_energy_eV": {"r²SCAN": 404.37, "HSE06": 404.39, "PBEsol": 404.4}, "shifts": [{"from": "free HfCp(NMe2)3's N bonded to 2 C and Hf (the mean of 3 such atoms, at 402.88 eV in r²SCAN, which lie from 402.71 to 402.98)", "eV": {"r²SCAN": 1.5, "HSE06": 1.52, "PBEsol": 1.32}, "initial-state_part_in_r²SCAN_eV": 3.23, "final-state_part_in_r²SCAN_eV": -1.73}], "in_r²SCAN": {"bader_charge_without_and_with_the_hole_e": [-1.46, -1.32], "species'_gain_of_bader_electrons_with_the_hole": 0.22, "range_of_the_like_atoms'_initial-state_shifts_from_this_one_eV": [0.0, 0.06], "correction_for_the_hole's_images_already_included_eV": 2.73}}, {"line": "C 1s", "atom": "C3", "which_is": "C in HfCp(NMe2)3, bonded to 3 H and N", "atoms_like_it_with_itself": 6, "bond_lengths_ang": {"H": [1.09, 1.09, 1.1], "N": [1.48]}, "height_over_the_clean_face's_outermost_heavy_atom_ang": 1.4, "binding_energy_eV": {"r²SCAN": 290.85, "HSE06": 290.83, "PBEsol": 290.69}, "shifts": [{"from": "free HfCp(NMe2)3's C bonded to 3 H and N", "eV": {"r²SCAN": 0.09, "HSE06": 0.07, "PBEsol": -0.04}, "initial-state_part_in_r²SCAN_eV": 1.8, "final-state_part_in_r²SCAN_eV": -1.71}], "in_r²SCAN": {"bader_charge_without_and_with_the_hole_e": [0.32, -0.8], "species'_gain_of_bader_electrons_with_the_hole": 0.17, "range_of_the_like_atoms'_initial-state_shifts_from_this_one_eV": [-0.29, 0.11], "correction_for_the_hole's_images_already_included_eV": 2.75}}, {"line": "N 1s", "atom": "N4", "which_is": "N in HfCp(NMe2)3, bonded to 2 C and Hf", "atoms_like_it_with_itself": 1, "bond_lengths_ang": {"C": [1.45, 1.46], "Hf": [2.06]}, "height_over_the_clean_face's_outermost_heavy_atom_ang": 3.0, "binding_energy_eV": {"r²SCAN": 403.4, "HSE06": 403.38, "PBEsol": 403.49}, "shifts": [{"from": "free HfCp(NMe2)3's N bonded to 2 C and Hf (the mean of 3 such atoms, at 402.88 eV in r²SCAN, which lie from 402.71 to 402.98)", "eV": {"r²SCAN": 0.53, "HSE06": 0.5, "PBEsol": 0.41}, "initial-state_part_in_r²SCAN_eV": 2.12, "final-state_part_in_r²SCAN_eV": -1.59}], "in_r²SCAN": {"bader_charge_without_and_with_the_hole_e": [-1.25, -1.19], "species'_gain_of_bader_electrons_with_the_hole": 0.28, "correction_for_the_hole's_images_already_included_eV": 3.0}}, {"line": "C 1s", "atom": "C5", "which_is": "C in HfCp(NMe2)3, bonded to H, 2 C and Hf", "atoms_like_it_with_itself": 5, "bond_lengths_ang": {"H": [1.08], "C": [1.41, 1.41], "Hf": [2.57]}, "height_over_the_clean_face's_outermost_heavy_atom_ang": 4.2, "doubt": "Its energy was slow to settle, probably as electrons drifted into a level that the hole pulls down. So every functional's value may include some or all of that transfer, and a measured line may be split, or lie higher. ", "binding_energy_eV": {"r²SCAN": 290.35, "HSE06": 290.39, "PBEsol": 290.3}, "shifts": [{"from": "free HfCp(NMe2)3's C bonded to H, 2 C and Hf", "eV": {"r²SCAN": 0.42, "HSE06": 0.36, "PBEsol": 0.32}, "initial-state_part_in_r²SCAN_eV": 1.83, "final-state_part_in_r²SCAN_eV": -1.41}], "in_r²SCAN": {"bader_charge_without_and_with_the_hole_e": [-0.18, -1.3], "species'_gain_of_bader_electrons_with_the_hole": 0.33, "range_of_the_like_atoms'_initial-state_shifts_from_this_one_eV": [-0.15, 0.02], "correction_for_the_hole's_images_already_included_eV": 3.09}}, {"line": "Si 2p3/2", "atom": "Si6", "which_is": "surface Si bonded to Si and 2 Ge, and to N of the species", "atoms_like_it_with_itself": 1, "bond_lengths_ang": {"Si": [2.34], "Ge": [2.45, 2.48], "species N": [1.9]}, "height_over_the_clean_face's_outermost_heavy_atom_ang": -0.5, "binding_energy_eV": {"r²SCAN": 104.66, "HSE06": 104.71, "PBEsol": 104.69}, "shifts": [{"from": "the substrate's own line", "eV": {"r²SCAN": 0.46, "HSE06": 0.48, "PBEsol": 0.4}, "initial-state_part_in_r²SCAN_eV": 0.34, "final-state_part_in_r²SCAN_eV": 0.12}], "in_r²SCAN": {"bader_charge_without_and_with_the_hole_e": [0.56, -0.17], "correction_for_the_hole's_images_already_included_eV": 2.53}}, {"line": "Ge 3d5/2", "atom": "Ge7", "which_is": "surface Ge bonded to 3 Si, and to Hf of the species", "atoms_like_it_with_itself": 1, "bond_lengths_ang": {"Si": [2.39, 2.4, 2.44], "species Hf": [2.97]}, "height_over_the_clean_face's_outermost_heavy_atom_ang": -0.3, "binding_energy_eV": {"r²SCAN": 33.41, "HSE06": 33.47, "PBEsol": 33.48}, "shifts": [{"from": "the substrate's own line", "eV": {"r²SCAN": -0.5, "HSE06": -0.47, "PBEsol": -0.45}, "initial-state_part_in_r²SCAN_eV": -0.51, "final-state_part_in_r²SCAN_eV": 0.01}], "in_r²SCAN": {"bader_charge_without_and_with_the_hole_e": [-0.48, -1.0], "correction_for_the_hole's_images_already_included_eV": 2.55}}, {"line": "Si 2p3/2", "atom": "Si8", "which_is": "surface Si bonded to 3 Ge, and to N of the species", "atoms_like_it_with_itself": 1, "bond_lengths_ang": {"Ge": [2.38, 2.4, 2.41], "species N": [1.88]}, "height_over_the_clean_face's_outermost_heavy_atom_ang": -0.6, "binding_energy_eV": {"r²SCAN": 104.64, "HSE06": 104.67, "PBEsol": 104.67}, "shifts": [{"from": "the substrate's own line", "eV": {"r²SCAN": 0.43, "HSE06": 0.44, "PBEsol": 0.38}, "initial-state_part_in_r²SCAN_eV": 0.32, "final-state_part_in_r²SCAN_eV": 0.11}], "in_r²SCAN": {"bader_charge_without_and_with_the_hole_e": [0.81, 0.09], "correction_for_the_hole's_images_already_included_eV": 2.54}}], "agreement_of_the_functionals": {"shifts_whose_sign_they_agree_on": 7, "shifts_whose_sign_they_disagree_on": 0, "other_shifts_within_0.1_eV_of_zero_in_one_or_more": 1, "their_mean_span": "0.11 eV, or 17% of the shifts' mean size"}, "clean_face's_top_atoms'_binding_energies_in_r²SCAN_eV": ["Ge bonded to Si and 2 Ge, 0.0 Å deep: 33.40", "Si bonded to 3 Ge, 0.9 Å deep: 104.36", "Ge bonded to 2 Si and Ge, 0.0 Å deep: 33.38", "Ge bonded to 3 Si, 0.1 Å deep: 33.32", "Si bonded to Si and 2 Ge, 0.9 Å deep: 104.31", "Si bonded to 2 Si and Ge, 0.9 Å deep: 104.28", "Ge bonded to Si and 3 Ge, 1.5 Å deep: 33.81", "Si bonded to Si and 3 Ge, 1.6 Å deep: 104.17"], "structure": {"about": "In Å, with z along the outward normal. The atoms with lines are numbered, and the rest of the species and the slab's nearest atoms follow.", "cell_ang": [[11.067, 0.0, 0.0], [0.0, 11.067, 0.0], [0.0, 0.0, 25.0]], "atoms": ["Hf1 0.00 0.00 0.00", "N2 2.25 -0.31 -0.87", "C3 3.02 -1.57 -0.74", "N4 0.24 1.85 0.87", "C5 -1.13 -1.09 2.04", "Si6 -2.10 -0.92 -2.66", "Ge7 0.32 1.66 -2.44", "Si8 2.12 0.10 -2.70", "C 0.02 -0.45 2.53", "C 1.15 -1.08 1.98", "C 0.69 -2.15 1.16", "C -0.71 -2.16 1.21", "H 0.02 0.39 3.20", "H 2.18 -0.84 2.17", "H 1.29 -2.85 0.60", "H -1.34 -2.85 0.68", "H -2.14 -0.82 2.30", "C -0.40 3.08 0.41", "C 1.11 2.24 1.97", "H -0.89 3.58 1.26", "H 0.33 3.78 -0.01", "H -1.15 2.90 -0.35", "H 0.54 2.66 2.81", "H 1.80 3.04 1.63", "H 1.72 1.43 2.34", "C -3.26 -1.10 -0.23", "N -2.29 -0.20 -0.91", "C -2.95 1.13 -0.94", "H -3.42 -0.79 0.80", "H -4.23 -1.04 -0.75", "H -2.94 -2.13 -0.27", "H -3.95 1.04 -1.38", "H -3.06 1.52 0.07", "H -2.37 1.83 -1.54", "C 3.07 0.76 -0.23", "H 2.64 1.74 -0.43", "H 4.09 0.74 -0.62", "H 3.11 0.60 0.85", "H 3.98 -1.47 -1.27", "H 3.24 -1.78 0.31", "H 2.47 -2.40 -1.17", "Si -1.31 0.83 -3.99", "Ge 1.29 -1.78 -3.90", "Ge 4.12 1.07 -3.66", "Si 1.33 3.53 -3.63", "Ge -4.12 -1.94 -3.60", "Ge -0.35 -2.62 -2.22", "Ge 5.13 2.90 -2.24", "Ge -5.17 -3.77 -2.18", "Ge 2.74 2.33 -5.25", "Si -0.01 -0.47 -5.41", "Ge -2.79 -3.19 -5.24", "Si 6.81 3.76 -3.84", "Si -2.79 2.33 -5.07"]}, "run_times": ["the ground state of a slab in VASP, in PBEsol and then r²SCAN, with its answer to a field (110 atoms): 1,387 s on 16 vCPUs (AMD EPYC).", "the ground state of a slab in VASP, in PBEsol and then r²SCAN and then HSE06 (110 atoms): 1,908 s on 16 vCPUs (Intel Xeon).", "a core hole of a slab in VASP, in PBEsol and then r²SCAN, 8 runs (110 atoms): 423 to 644 s each on 16 vCPUs (AMD EPYC, Intel Xeon).", "a core hole of a slab in VASP, in PBEsol and then r²SCAN and then HSE06, 8 runs (110 atoms): 973 to 1,771 s each on 16 vCPUs (AMD EPYC, Intel Xeon)."]}